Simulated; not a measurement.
{"formula": "Cs2AgBiCl6", "space_group": "Fm-3m", "property": "the elastic constants, and the bulk, shear and Young's moduli", "method": {"name": "small strains, starting from the crystal as relaxed in PBE", "program": "our DFT code", "run_in": "PBE", "as_run": ["Our DFT code strained the relaxed crystal, in PBE."], "in_general": "The cell is strained slightly along each independent direction, its atoms are relaxed, and the elastic constants are read from the stresses, in the ground state's own method and magnetic order. The moduli are Hill's means for a dense polycrystal at 0 K. They say how a perfect crystal gives at first, and nothing of when it yields or breaks. Our DFT code, VASP or ABINIT gives the forces and stresses, and our own scripts fit the constants to them. Outside our DFT code they also relax the atoms, and they correct VASP's stress for its cutoff."}, "notes": ["Our DFT code strained the relaxed crystal, in PBE."], "structure": {"cell": {"a": 10.954}, "sites": [["Cs", "8c", 0.25, 0.25, 0.25], ["Ag", "4a", 0, 0, 0], ["Bi", "4b", 0.5, 0.5, 0.5], ["Cl", "24e", 0.2505, 0, 0]], "relaxed_in": "PBE", "starting_structure": "a measured one from the Crystallography Open Database"}, "values": {"bulk_modulus_in_GPa": 23, "shear_modulus_in_GPa": 8, "Young's_modulus_in_GPa": 20}, "notes_on_the_results": {"notes": ["Elastic constants in GPa (atoms relaxed under strains of about 1%): C₁₁ = 33.0, C₁₂ = 17.9, C₄₄ = 7.5.", "A polycrystal, by Hill's mean: bulk modulus 23.0 GPa, shear modulus 7.5 GPa, Young's modulus 20.4 GPa, Poisson's ratio 0.35."]}, "run_times": {"this_calculation": ["Our DFT code, PBE relaxation in a fixed cell for the elastic constants, 3 runs (10 atoms, 4×4×4 k-mesh): from 2 s (1 step) to 16 s (4 steps) on 4 vCPUs (AMD EPYC), summing to 34 s."]}}